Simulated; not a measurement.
{"formula": "RbAgPu2S4", "space_group": "Cmcm", "property": "band gap", "method": {"name": "HSE06, without phonons or spin–orbit coupling", "program": "dft", "known_error": "We have no test on such magnets, and in our tests on four magnetic dioxides of actinides HSE06 missed the measured gap by 0.3 eV on average."}, "notes": ["The least direct gap is taken within one spin.", "HSE06 with spin–orbit coupling isn't set up here for magnets.", "Spin–orbit coupling, which is left out, splits a partly filled f shell, and may change this gap markedly.", "Coordinates of k are in the reciprocal axes of the conventional cell.", "The remaining notes are on the crystal's structure and ground state.", "A partly filled 5f shell has several states in r²SCAN, and a calculation can end in one that is up to 0.1 eV per atom above the lowest, with another gap and another ranking of the magnetic orders.", "r²SCAN puts the filled 5f levels of plutonium too high and the empty ones too low, so the real gap may be much wider than r²SCAN's.", "The ground state's two gaps alone don't show whether spin–orbit coupling has inverted the bands.", "r²SCAN+rVV10 can choose the wrong magnetic order, or give one to a crystal that really has none."], "caution": "The crystal's structure or ground state is in some doubt; see the notes after the results.", "values": {"band_gap_eV": 1.12, "gap_type": "indirect", "valence_top_at": "Γ", "conduction_bottom_at": "zone-boundary point k = (0, 1, 0)", "least_direct_gap_eV": 1.49, "least_direct_gap_at": "Γ", "band_gap_with_spin_orbit_eV": null}, "structure": {"cell": {"a": 4.122, "b": 13.923, "c": 14.135}, "sites": [["Rb", "4c", 0, 0.1163, 0.25], ["Ag", "4c", 0, 0.8389, 0.25], ["Pu", "8f", 0, 0.37, 0.062], ["S", "4a", 0, 0, 0], ["S", "4c", 0, 0.4408, 0.25], ["S", "8f", 0, 0.2594, 0.6023]], "relaxed_in": "r²SCAN+rVV10", "starting_structure": "a calculated one from the Alexandria database"}, "ground_state": {"method": "r²SCAN+rVV10", "program": "dft", "energy_above_hull_meV_per_atom": 14, "band_gap_eV": 0.1, "band_gap_with_spin_orbit_eV": 0.05, "magnetic_order": "ferromagnetic", "kind_of_order_is_decided_in_this_method": false}, "notes_on_the_results": {"notes": ["Both edges belong to the majority spin.", "The remaining notes are on the crystal's structure and ground state.", "The ground state's moments on plutonium are the spins alone, without the orbital moments that spin–orbit coupling brings. The real moments on plutonium, and their order, may be quite different, or they may vanish.", "The magnetic order is undecided, since the lowest states are too close to rank with confidence.", "The gap depends on the order: in r²SCAN+rVV10 and on the same k-points, another state, with opposed spins and no net moment, has a gap that is 0.42 eV wider."]}, "run_times": {"this_property": ["HSE06 single point with band energies, 2 runs (16 atoms, 24 k-points, bands at 5 k-points, spin-polarised): 8.4 to 12 min each on 16 vCPUs.", "PBEsol+U single point, 2 runs (16 atoms, 12 k-points, spin-polarised): 23 to 60 s each on 4 vCPUs (Intel Xeon).", "PBEsol+U search for the lowest filling of the orbitals (16 atoms, 12 k-points, spin-polarised, light settings): 2.6 min on 4 vCPUs (Intel Xeon).", "Together these used 5.7 vCPU-hours."]}}